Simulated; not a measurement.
{"formula": "La2AgIn2", "space_group": "C2/m", "property": "electric field gradients and quadrupole couplings", "method": {"name": "r²SCAN", "program": "dft", "known_error": "In our tests on 74 crystals, 83 quadrupole couplings of various elements lay typically 10% from the measured ones, and within 25% four times in five, though small ones can be far off."}, "notes": ["The gradients are for atoms at rest. Vzz is the tensor's principal value of largest size. A coupling is the size of eQVzz/h, for the isotope's tabulated quadrupole moment Q (Stone, IAEA, INDC(NDS)-0833, 2021). A site's number counts its element's sites in the structure's order.", "Spin–orbit coupling is left out, which can move the gradients at and beside In. In our tests it moved some heavy elements' by next to nothing, and Bi's in Bi₂Se₃ by over half."], "caution": "Some of these results are doubtful; see the notes after them.", "values": {"sites": {"La1": {"Vzz_1e21_V_per_m2": 7.09, "asymmetry": 0.35, "isotope": "139La", "quadrupole_coupling_size_MHz": 35.3, "highest_NQR_line_MHz": 7.47}, "La2": {"Vzz_1e21_V_per_m2": -5.05, "asymmetry": 0.63, "isotope": "139La", "quadrupole_coupling_size_MHz": 25.1, "highest_NQR_line_MHz": 5.16}, "Ag": {"Vzz_1e21_V_per_m2": 6.46, "asymmetry": 0.18}, "In1": {"Vzz_1e21_V_per_m2": 7.92, "asymmetry": 0.09, "Vzz_axis": "at 82° to its shortest bond (to Ag)", "isotope": "115In", "quadrupole_coupling_size_MHz": 148, "highest_NQR_line_MHz": 24.6}, "In2": {"Vzz_1e21_V_per_m2": -6.95, "asymmetry": 0.9, "Vzz_axis": "along b", "isotope": "115In", "quadrupole_coupling_size_MHz": 130, "highest_NQR_line_MHz": 20.2}}}, "structure": {"cell": {"a": 11.443, "b": 4.883, "c": 11.726, "beta": 117.27}, "sites": [["La", "4i", 0.0224, 0, 0.3346], ["La", "4i", 0.181, 0, 0.1077], ["Ag", "4i", 0.2743, 0, 0.6551], ["In", "4i", 0.3579, 0, 0.4351], ["In", "4i", 0.4757, 0, 0.1155]], "relaxed_in": "r²SCAN", "starting_structure": "a calculated one from the Alexandria database"}, "ground_state": {"method": "r²SCAN", "program": "dft", "energy_above_hull_meV_per_atom": 35, "magnetic_order": "none"}, "notes_on_the_results": {"notes": ["By Löwdin's projections, In1's p orbital along the axis of Vzz holds 0.79 electrons, and the two across it 0.86 each on average; In2's p orbital along the axis of Vzz holds 0.91 electrons, and the two across it 0.82 each on average. These counts move charge from anions to cations, so they compare only between sites with like neighbours, and to about 0.03 electron. In our tests an imbalance of under 0.2 electron followed the gradient poorly.", "At La1, La2 and Ag, a coarser mesh of k-points may change the gradient by up to a quarter, or by 0.04 × 10²¹ V/m² where it is small.", "Where the asymmetry is near 1, Vzz's sign and axis say little.", "The remaining notes are on the crystal's structure and ground state.", "The crystal's relaxation moved far from the starting structure."]}, "run_times": {"this_property": ["r²SCAN single point with electric field gradients, 2 runs (10 atoms): 60 s (1,512 k-points) and 84 s (800 k-points) on 16 vCPUs (Intel Xeon).", "r²SCAN single point (10 atoms, 300 k-points): 26 s on 16 vCPUs (Intel Xeon).", "Together these used 45 vCPU-minutes."]}}